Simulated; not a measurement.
{"material": "amorphous Sn₄₄Si₂₉Zn₁₅In₁₂ oxide", "nominal_atomic_percent": {"In": 4.3, "O": 64.16, "Si": 10.39, "Sn": 15.77, "Zn": 5.38}, "how_its_cells_were_made": "The learned potential PET-MAD-S 1.6 cooled 6 melts of about 100 atoms (starting temperature 3700 to 3800 K) at 82 to 85 K/ps, with its pressure corrected to DFT's, to 45% of their starting temperature, and then to 300 K in a few ps. VASP, in r²SCAN+rVV10 without spin, then relaxed each glass's atoms and volume at 0 K. Springs kept the hot anions from pairing. So fast a quench leaves more disorder than a real glass has, and the composition may really crystallise or unmix.", "cells": 6, "density": {"method": "The volume that VASP's r²SCAN+rVV10 gave after the learned potential's quench.", "known_error": "It was 4% from the measured density (root mean square) in 45 oxide glasses and dense films.", "g_per_cm3": 5.28}, "thermal_conductivity": {"method": "Calculated by the harmonic theory of Allen and Feldman, in r²SCAN+rVV10 without spin, by our plane-wave PAW DFT code. That relaxed each cell's atoms again at its volume, to 0.003 eV/Å, and found its force constants by perturbation theory, at 500 eV and Γ. They were interpolated to 4×4×4 wavevectors, with the long-ranged forces of the Born charges. A mode's diffusivity sums its couplings to the others by the heat flux, and we gave that sum's delta function a Gaussian's standard deviation of 1.2 meV, which is four spacings of the lower half of the modes. The modes have Bose–Einstein statistics, and the structure is frozen at every temperature. Anharmonicity, the long free paths of sound waves, any electrons' heat and a film's interfaces are left out.", "known_error": "It usually reads low, and it failed its check on films. For about 55 bulk oxide glasses at room temperature, it gave a median 0.8 of the measured value, and 0.65 to 1.1 for eight in ten. About a quarter of those were measured as diffusivities, which we multiplied by our own heat capacities. For 19 oxide and nitride films the median was 0.8 too, but that range was 0.5 to 1.6, and it predicted the changes between one laboratory's films no better than assuming none. In–Zn and In–Ga–Zn oxides read 0.45 to 0.75, and no oxide of Hf or Zr could be checked. Other temperatures are nearly unchecked, and the cold values can be much lower still, as Si₃N₄'s was at 100 K.", "numerical_tests": "In tests on three to fourteen oxide cells each, other k-points, a higher cutoff or HSE06 moved the value at 300 K by under 2%. Twice the atoms moved Al₂O₃'s by 2%, and SiO₂'s by −1 ± 8%. VASP's force constants, with our own sum, agreed within 3% in two cells.", "cautions": ["Some of these results are doubtful; see the notes after them."], "at_300_k_w_per_m_k": 0.698, "its_standard_error_over_the_cells": 0.02, "by_cell_at_300_k_w_per_m_k": {"1": 0.764, "2": 0.708, "3": 0.75, "4": 0.64, "5": 0.645, "6": 0.677}, "thermal_diffusivity_at_300_k_mm2_per_s": 0.3, "by_temperature_w_per_m_k": {"100 K": 0.398, "150 K": 0.521, "200 K": 0.602, "250 K": 0.658, "300 K": 0.698, "400 K": 0.747, "500 K": 0.775, "600 K": 0.792}, "notes_on_the_results": {"cautions": ["In cell 1, some interpolated modes away from Γ are imaginary, and are left out.", "In cell 1, halving or doubling the Gaussian changes the value at 100 K by 10%."]}}, "minimum_thermal_conductivity": {"method": "Cahill and Pohl's formula, for comparison, with the speeds of sound from Voigt's averages of VASP's r²SCAN+rVV10 elastic constants. For those a learned potential proposed how the ions follow a strain.", "known_error": "For about 75 oxides and nitrides, the value at 300 K was a median 1.0 times the measured one, and 0.7 to 1.6 for eight in ten. Such cells' Young's moduli average about a fifth under the measured ones, so the speeds are probably a tenth low.", "longitudinal_and_transverse_speeds_km_per_s": [5.07, 2.68], "at_300_k_w_per_m_k": 0.95, "at_high_temperature_w_per_m_k": 1.1}, "thermodynamics": {"method": "Our harmonic sums over the same r²SCAN+rVV10 modes of our DFT code, at constant volume.", "known_error": "They weren't checked against measurements. They leave out anharmonicity, expansion, the glass transition and the configurational entropy.", "heat_capacity_j_per_g_k": {"100 K": 0.182, "150 K": 0.272, "200 K": 0.342, "250 K": 0.397, "300 K": 0.44, "400 K": 0.497, "500 K": 0.533, "600 K": 0.555}, "vibrational_entropy_at_300_k_j_per_k_and_mole_of_atoms": 18.6, "zero_point_energy_mev_per_atom": 77.6}, "vibrations": {"method": "Our sums over the same harmonic r²SCAN+rVV10 modes and Allen–Feldman diffusivities of our DFT code, with the cells pooled. A participation ratio is 1 where all atoms share a mode's energy equally.", "known_error": "They weren't checked against measurements. In four cells of various glasses, VASP's wavenumbers agreed within about 5 cm⁻¹ (root mean square). So small a cell describes the lowest band poorly, and overstates a localised mode's participation ratio.", "columns": ["per cent of the modes", "their mean diffusivity in mm²/s", "per cent of the conductivity at 300 K", "their mean participation ratio at Γ", "per cent of the infrared intensity at Γ, by the Born charges of every cell"], "by_wavenumber_per_cm": {"0 to 100": [8.6, 0.589, 23.4, 0.24, 1.1], "100 to 200": [18.2, 0.406, 33.2, 0.33, 4.6], "200 to 300": [15.6, 0.283, 18.4, 0.38, 9.6], "300 to 400": [11.6, 0.203, 8.9, 0.31, 9.9], "400 to 500": [11.5, 0.188, 7.0, 0.28, 13.6], "500 to 600": [10.7, 0.181, 5.3, 0.24, 13.4], "600 to 700": [7.3, 0.138, 2.3, 0.15, 10.1], "700 to 800": [4.9, 0.072, 0.6, 0.08, 5.7], "800 to 900": [3.6, 0.053, 0.3, 0.06, 7.7], "900 to 1000": [4.0, 0.1, 0.4, 0.08, 11.7], "1000 to 1100": [3.1, 0.096, 0.2, 0.06, 8.8], "1100 to 1200": [0.9, 0.078, 0.0, 0.03, 3.7]}}, "dielectric_response": {"method": "Perturbation theory in r²SCAN+rVV10 by our DFT code, on a shifted 2×2×2 mesh, with the ions' part from the harmonic modes at Γ. One soft mode can dominate that part in a cell, so these are medians over every cell.", "known_error": "These weren't themselves checked against measurements. In 356 oxide cells both constants were a median 2% above those of a method in VASP, whose static constant erred by about 25% against measured oxides. That one was 1.6 to 1.8 times too high for five of nine films with much La or Zr, and only 0.4 to 0.6 of the four highest measured constants, those of Nb₂O₅, SrTa₂O₆, LaLuO₃ and a bismuth borate.", "electronic_dielectric_constant": 3.63, "static_dielectric_constant": 12.2, "mean_born_charges_e": {"In": 3.33, "O": -1.93, "Si": 3.37, "Sn": 3.99, "Zn": 2.2}}, "run_times": ["r²SCAN+rVV10 relaxation, perturbation theory with a field and Allen–Feldman sums in our DFT code, 6 runs (98 to 103 atoms): 582 to 682 s each on 16 vCPUs (AMD EPYC)."]}